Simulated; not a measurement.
{"formula": "Ba2MgWO6", "space_group": "Fm-3m", "property": "point defect", "of": {"defect": "Mg on Ba's site"}, "method": {"name": "r²SCAN supercell at one k-point, searched from several starting structures in PBEsol, relaxed in VASP, given its energies by single points in our DFT code, corrected for its size, and set against HSE06's band edges", "program": "VASP 6.6.1 for the supercells' structures, with our DFT code for their energies, our DFT code for the band edges and the permittivity, and pydefect 0.10.1 for the correction", "known_error": "This sort of defect wasn't checked systematically, but donors' levels deeper than 0.1 eV were 0.4 eV from measured ones on average, and anion vacancies' 0.6 eV, and localised holes were up to 0.8 eV too deep; formation energies were 0.5 eV off for Schottky and Frenkel pairs, nearly all in halides, and a like calculation of neutral oxygen vacancies was 0.8 eV off. All those tests but the oxygen vacancies' had VASP's energies for the supercells, and not our DFT code's. The cells weren't relaxed again in our DFT code, which would usually change the energies only slightly. A capture's relaxation and emission peak are more sensitive to that."}, "notes": ["O₂ is taken as no richer than at 1000 K and 1 bar, and all else is at 0 K.", "The remaining notes are on the crystal's structure and ground state.", "In a wide-gap oxide of Ti, V, Nb, Ta, Mo or W, the gap in r²SCAN is typically 0 to 15% below the measured edge of absorption, by our tests."], "caution": "Some of these results are doubtful; see the notes after them.", "structure": {"cell": {"a": 8.113}, "sites": [["Ba", "8c", 0.25, 0.25, 0.25], ["Mg", "4a", 0, 0, 0], ["W", "4b", 0.5, 0.5, 0.5], ["O", "24e", 0.262, 0, 0]], "relaxed_in": "r²SCAN", "starting_structure": "a measured one from the Crystallography Open Database"}, "values": {"host_band_gap_eV": 4.32, "stable_charges": [2, 1, 0], "transition_levels": [{"charges": "+2/+1", "above_valence_band_eV": null, "below_conduction_band_eV": null}, {"charges": "+1/0", "above_valence_band_eV": 0.69, "below_conduction_band_eV": 3.62, "kind": "hole localised at the defect"}], "formation_energy_with_fermi_level_at_valence_band_top_eV": {"+2": 1.2, "+1": 1.44, "0": 2.13, "-1": 6.7}, "formation_energy_with_fermi_level_in_mid_gap_eV": 2.13, "growth_for_these_energies": {"favours_the_defect": "most", "chemical_potentials_from_elements_at_0_K_eV": {"Mg": -4.85, "Ba": -5.79}, "in_equilibrium_with": ["solid MgO from the Materials Project", "solid BaWO₄ from the Materials Project"]}, "opposite_growth": {"chemical_potentials_from_elements_at_0_K_eV": {"Mg": -1.93, "Ba": -1.24}, "in_equilibrium_with": ["solid Ba₃WO₆ (structure by analogy)"], "adds_to_formation_energy_eV": 1.64}, "unpaired_electrons": {"+2": 0, "+1": 1, "0": 0}, "capture_of_a_carrier": {"charge_before": 1, "captures": "electron", "zero_phonon_line_eV": 3.62, "relaxation_energy_eV": 1.17, "mean_phonon_energy_meV": null, "huang_rhys_factor": null, "classical_barrier_to_nonradiative_capture_eV": null, "emission_peak_if_radiative_eV": 2.45, "emission_width_at_300_K_eV": 0.66}}, "ground_state": {"method": "r²SCAN", "program": "our DFT code", "energy_above_hull_meV_per_atom": 0, "magnetic_order": "none"}, "notes_on_the_results": {"notes": ["Charges from +2 to −2 were calculated, in a supercell of 60 atoms whose images lie 9.9 Å apart. There, at one mean-value k-point, away from Γ, VASP relaxed 17 defect structures with PBEsol, and then, with r²SCAN, the best at each charge that the defect held. A relaxation stops, often at its first step in the second functional, once it is predicted to gain under 4 meV more in the first or 8 meV in the second, and that gain is counted. One that runs out of steps may have up to 50 meV left. The size correction (after Kumagai and Oba) uses a static permittivity of 21.", "Aligned by the mean electrostatic potential, HSE06's valence-band top lies 0.75 eV below r²SCAN's, and its conduction-band bottom 0.36 eV above r²SCAN's, whose gap is 3.21 eV with the supercell's settings. These values leave out spin–orbit coupling, which narrows the ground state's gap by 0.03 eV. Unless it is said below, a deep level stays put while those edges move, so its depth changes by that edge's shift.", "The formation energies and levels are from single points in our DFT code with r²SCAN, at the same k-point, on the structures that VASP relaxed: the perfect cell's and the defect's at charges of +2, 0 and −1, and also as the trapped hole distorts it. The elements' energies are our DFT code's too, as the chemical potentials are. The structures, the spins, the orbitals that decide which states count and the relaxation that follows a capture are VASP's. So are r²SCAN's own gap and band edges above, and the energy by which the perfect crystal traps a carrier, which therefore compares only roughly with the energies here.", "The level (+2/+1) isn't settled, since if the localised hole comes out too deep, it comes out too near the valence band. The crossing (+2/0) doesn't depend on that, and lies 0.47 eV above the valence-band top. At the level (+1/0) the hole is localised on a single O (one with 3 Ba, 1 Mg and 1 W neighbours). Its energy is taken from the orbital that it empties, in the distorted cell with that orbital filled, since r²SCAN would spread it out, and moves with the valence-band top from r²SCAN to HSE06. No negative state was found to be stable in the gap (though the crossing (0/−1) lies only 0.25 eV inside the conduction band).", "At a charge of 0, it has 4 O at 2.07 Å, where Ba had 12 O at 2.87 Å (of which 8 O are now 3.10 to 3.78 Å away), and lies 1.1 Å off the site. At a charge of +2, it has 8 O at 2.12 to 3.06 Å, where Ba had 12 O at 2.87 Å (of which 4 O are now 3.21 to 3.67 Å away), and lies 0.8 Å off the site, and one O atom has moved 1.5 Å towards the defect's site, and two O have formed a bond of 1.51 Å. At a charge of +1 the defect has the localised hole. 70% of its orbital is on one O, with 15% in all on two more O nearby. The first O's bond to W, of 1.90 Å, lengthens by 0.20 Å, its bond to Mg, of 2.11 Å, hardly changes, and its 3 bonds to Ba, of 2.82 to 2.85 Å, change by between −0.02 and +0.09 Å. Farther out, one Mg at 3.77 Å moves most, by 1.56 Å.", "At a charge of +1 the defect can capture an electron from the conduction-band bottom, which frees 3.62 eV. The atoms then move, and give 1.17 eV to phonons, so the emission peaks at 2.45 eV. Of that relaxation, 0.39 eV is the correction for the cell's size, mostly for the ions' polarisation beyond it. The motion and its forces are only those within the cell. By the forces that set off that motion, the phonons' mean energy is 49 meV, and so the Huang–Rhys factor is 24. That makes the band 0.56 eV wide at half its height in the cold, and 0.66 eV at 300 K. The two states' parabolas cross 1.3 eV up, which is the classical barrier to capture without light. Any error in HSE06's gap passes into these energies. The atoms' path between the two charges isn't known, so the phonons' energy, the Huang–Rhys factor and the barrier can't be trusted. The electron is taken from its band's edge, though by this method it first traps itself in this crystal, by 0.35 eV, which would lower the zero-phonon line by as much. In our tests in GaN, this method's emission peaks were 0.15 to 0.9 eV too low.", "By this method a hole also traps itself in the perfect crystal, by 0.46 eV, so no more than the rest of its depth binds it to the defect.", "These numbers aren't settled, and are only for information. Counted from the valence-band top, the runs put the level (+2/+1) at 0.24 eV.", "At a charge of −1, where it isn't stable, the last carriers may be the band's own, which only so small a cell holds near the defect. The charge +1 is stable by only 0.23 eV, which is within this method's error, so it may not be stable at all. An electron that might trap itself beside it wasn't sought. This Mg has no valence electron left to give once the defect's charge is 0, so at +2 the further holes are on the host's atoms. Only the nearest neighbours are listed, so longer bonds may be left out. In such a compound of W, HSE06's gap may be too wide as well as too narrow, and the levels' depths err with it. The edges' error also passes into the formation energies of charged states, and of those with a shallow or localised carrier."]}, "run_times": {"this_property": ["Our DFT code, HSE06 single point (10 atoms, 4×4×4 k-mesh): 11 s on 16 vCPUs (AMD EPYC).", "Our DFT code, r²SCAN single point with band energies, 2 runs (10 atoms, 5×5×5 k-mesh): 5 s (bands at 16 k-points) and 7 s (bands at 4 k-points) on 4 vCPUs (Intel Xeon).", "Our DFT code, r²SCAN DFPT Γ-point phonons, permittivity and Born charges with their ground state (10 atoms, 4×4×4 k-mesh, further k-points of its own for the field's response): 27 s on 4 vCPUs (AMD EPYC).", "pydefect, finite-size charge corrections, 28 runs: 2 to 4 s each on 4 vCPUs, summing to 83 s.", "Our DFT code, r²SCAN single point, 5 runs (60 atoms, 1 k-point): from 14 s (charged cell) to 33 s (spin-polarised, charged cell) on 4 vCPUs (Intel Xeon), summing to 92 s.", "Its runs, timed or not, include those on the perfect crystal, and any on an element, but not those behind its hull of competing phases."]}}